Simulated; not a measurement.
{"formula": "LaYSbTe", "space_group": "R3m", "property": "electric field gradients and quadrupole couplings", "method": {"name": "r²SCAN+rVV10", "program": "dft", "known_error": "In our tests on 74 crystals, 83 quadrupole couplings of various elements lay typically 10% from the measured ones, and within 25% four times in five, though small ones can be far off."}, "notes": ["The gradients are for atoms at rest. Vzz is the tensor's principal value of largest size. A coupling is the size of eQVzz/h, for the isotope's tabulated quadrupole moment Q (Stone, IAEA, INDC(NDS)-0833, 2021).", "Spin–orbit coupling is left out, which can move the gradients at and beside Sb and Te. In our tests it moved some heavy elements' by next to nothing, and Bi's in Bi₂Se₃ by over half."], "caution": "Some of these results are doubtful; see the notes after them.", "values": {"sites": {"La": {"Vzz_1e21_V_per_m2": 0.57, "asymmetry": 0.0, "isotope": "139La", "quadrupole_coupling_size_MHz": 2.82, "highest_NQR_line_MHz": 0.604}, "Y": {"Vzz_1e21_V_per_m2": 0.14, "asymmetry": 0.0}, "Sb": {"Vzz_1e21_V_per_m2": 1.38, "asymmetry": 0.0, "Vzz_axis": "along c", "isotope": "121Sb", "quadrupole_coupling_size_MHz": 18.2, "highest_NQR_line_MHz": 5.45}, "Te": {"Vzz_1e21_V_per_m2": -1.99, "asymmetry": 0.0}}}, "structure": {"cell": {"a": 4.472, "c": 21.979}, "sites": [["La", "3a", 0, 0, 0], ["Y", "3a", 0, 0, 0.4935], ["Sb", "3a", 0, 0, 0.7517], ["Te", "3a", 0, 0, 0.2417]], "relaxed_in": "r²SCAN+rVV10", "starting_structure": "a calculated one from the Alexandria database"}, "ground_state": {"method": "r²SCAN+rVV10", "program": "dft", "energy_above_hull_meV_per_atom": 13, "magnetic_order": "none"}, "notes_on_the_results": {"notes": ["By Löwdin's projections, Sb's p orbital along the axis of Vzz holds 1.32 electrons, and the two across it 1.31 each on average. These counts move charge from anions to cations, so they compare only between sites with like neighbours, and to about 0.03 electron. In our tests an imbalance of under 0.2 electron followed the gradient poorly.", "At La, Y and Te, a coarser mesh of k-points may change the gradient by up to a quarter, or by 0.04 × 10²¹ V/m² where it is small."]}, "run_times": {"this_property": ["r²SCAN+rVV10 single point with electric field gradients, 2 runs (4 atoms): 15 s (2,916 k-points) and 31 s (8,788 k-points) on 16 vCPUs (AMD EPYC).", "r²SCAN+rVV10 single point (4 atoms, 1,728 k-points): 41 s on 4 vCPUs (AMD EPYC).", "Together these used 15 vCPU-minutes."]}}